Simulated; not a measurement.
{"material": "amorphous Sn₃₄Ga₂₈Zn₂₆Si₁₂ oxide", "nominal_atomic_percent": {"Ga": 10.77, "O": 61.54, "Si": 4.62, "Sn": 13.08, "Zn": 10.0}, "how_its_cells_were_made": "The learned potential PET-MAD-S 1.6 cooled 6 melts of about 100 atoms (starting temperature 3200 to 3600 K) at 71 to 79 K/ps, with its pressure corrected to DFT's, to 45% of their starting temperature, and then to 300 K in a few ps. VASP, in r²SCAN+rVV10 without spin, then relaxed each glass's atoms and volume at 0 K. Springs kept the hot anions from pairing. So fast a quench leaves more disorder than a real glass has, and the composition may really crystallise or unmix.", "cell": "Number 4 of 6. One cell's values scatter about the glass's.", "atoms_in_the_cell": {"Ga": 10, "O": 61, "Si": 5, "Sn": 13, "Zn": 10}, "structure": {"method": "A learned potential's quench, last relaxed in r²SCAN+rVV10 by our DFT code.", "cubic_cell_side_angstrom": 10.78, "positions_angstrom": {"Ga": [[2.76, 2.75, 10.62], [9.07, 6.05, 8.07], [6.16, 3.41, 0.2], [1.59, 2.44, 2.83], [4.28, 3.52, 4.87], [3.74, 4.45, 8.03], [7.78, 5.54, 1.85], [0.69, 4.01, 8.62], [10.74, 7.15, 6.15], [1.53, 3.94, 5.49]], "O": [[9.04, 0.8, 9.39], [3.55, 2.73, 8.84], [8.76, 3.86, 4.58], [7.17, 7.0, 0.92], [7.23, 0.61, 4.78], [5.88, 0.35, 7.3], [2.69, 9.92, 5.18], [5.03, 10.22, 9.84], [3.33, 4.25, 6.27], [6.87, 10.18, 1.77], [7.8, 6.8, 9.08], [5.19, 9.59, 4.82], [6.02, 1.61, 10.56], [3.55, 7.04, 4.97], [2.8, 8.93, 10.32], [8.49, 1.78, 6.89], [5.95, 2.9, 7.82], [4.56, 4.96, 3.49], [3.98, 9.72, 2.13], [0.81, 3.09, 7.01], [0.82, 10.51, 10.28], [2.33, 6.4, 2.48], [9.51, 10.45, 1.39], [7.84, 6.34, 3.46], [7.96, 9.0, 4.08], [5.82, 8.44, 7.01], [10.63, 0.5, 7.2], [3.0, 7.94, 7.68], [1.05, 2.54, 9.72], [1.28, 8.96, 2.21], [6.22, 3.52, 4.94], [3.15, 0.89, 0.21], [0.12, 7.27, 7.97], [4.37, 3.78, 0.3], [0.28, 2.86, 4.27], [8.33, 9.9, 7.29], [7.23, 4.15, 9.76], [0.04, 2.17, 1.74], [4.98, 1.44, 2.59], [8.97, 6.67, 6.27], [1.25, 6.97, 0.1], [2.17, 3.62, 1.41], [5.26, 5.33, 8.34], [3.99, 6.62, 0.45], [10.07, 4.97, 9.21], [0.56, 8.19, 4.8], [0.81, 5.62, 5.47], [2.62, 3.42, 4.04], [5.94, 6.29, 5.34], [8.16, 1.9, 2.57], [4.52, 1.68, 5.33], [9.48, 4.83, 1.58], [2.18, 5.18, 8.77], [2.15, 0.74, 3.28], [10.13, 0.2, 4.27], [5.11, 7.41, 2.9], [7.73, 4.75, 7.24], [2.84, 0.21, 8.5], [7.44, 9.08, 10.08], [6.67, 4.07, 1.82], [9.55, 7.65, 0.16]], "Si": [[8.01, 7.62, 10.44], [2.42, 10.49, 10.02], [4.87, 6.46, 4.15], [6.56, 4.39, 8.32], [9.1, 0.49, 7.79]], "Sn": [[1.86, 7.21, 9.05], [7.02, 9.59, 5.78], [5.14, 0.15, 1.0], [8.44, 10.75, 3.1], [4.03, 0.25, 3.96], [3.95, 8.59, 6.15], [3.6, 5.08, 1.65], [1.01, 9.94, 3.95], [4.85, 1.19, 8.78], [7.71, 5.4, 5.21], [2.96, 8.04, 1.41], [6.56, 1.92, 6.15], [9.59, 3.28, 2.87]], "Zn": [[6.14, 9.05, 8.74], [10.12, 1.82, 5.67], [1.73, 6.7, 4.18], [10.76, 9.06, 0.71], [10.54, 1.3, 0.03], [6.85, 8.13, 2.67], [1.37, 1.36, 7.97], [10.46, 5.86, 0.24], [8.08, 10.69, 0.07], [6.46, 2.65, 3.14]]}}, "density": {"method": "The volume that VASP's r²SCAN+rVV10 gave after the learned potential's quench.", "known_error": "It was 4% from the measured density (root mean square) in 45 oxide glasses and dense films.", "g_per_cm3": 5.32}, "thermal_conductivity": {"method": "Calculated by the harmonic theory of Allen and Feldman, in r²SCAN+rVV10 without spin, by our plane-wave PAW DFT code. That relaxed the cell's atoms again at its volume, to 0.003 eV/Å, and found its force constants by perturbation theory, at 500 eV and Γ. They were interpolated to 4×4×4 wavevectors, with the long-ranged forces of the Born charges. A mode's diffusivity sums its couplings to the others by the heat flux, and we gave that sum's delta function a Gaussian's standard deviation of 1.1 meV, which is four spacings of the lower half of the modes. The modes have Bose–Einstein statistics, and the structure is frozen at every temperature. Anharmonicity, the long free paths of sound waves, any electrons' heat and a film's interfaces are left out.", "known_error": "It usually reads low, and it failed its check on films. For about 55 bulk oxide glasses at room temperature, it gave a median 0.8 of the measured value, and 0.65 to 1.1 for eight in ten. About a quarter of those were measured as diffusivities, which we multiplied by our own heat capacities. For 19 oxide and nitride films the median was 0.8 too, but that range was 0.5 to 1.6, and it predicted the changes between one laboratory's films no better than assuming none. In–Zn and In–Ga–Zn oxides read 0.45 to 0.75, and no oxide of Hf or Zr could be checked. Other temperatures are nearly unchecked, and the cold values can be much lower still, as Si₃N₄'s was at 100 K.", "cautions": ["Some of these results are doubtful; see the notes after them."], "at_300_k_w_per_m_k": 0.718, "along_x_y_and_z_at_300_k_w_per_m_k": [0.728, 0.685, 0.741], "by_temperature_w_per_m_k": {"100 K": 0.423, "150 K": 0.544, "200 K": 0.625, "250 K": 0.68, "300 K": 0.718, "400 K": 0.765, "500 K": 0.791, "600 K": 0.807}, "notes_on_the_results": {"cautions": ["In this cell, some interpolated modes away from Γ are imaginary, and are left out."]}}, "dielectric_response": {"method": "Perturbation theory in r²SCAN+rVV10 by our DFT code, on a shifted 2×2×2 mesh, with the ions' part from the harmonic modes at Γ. One soft mode can dominate that part in a cell.", "known_error": "These weren't themselves checked against measurements. In 356 oxide cells both constants were a median 2% above those of a method in VASP, whose static constant erred by about 25% against measured oxides. That one was 1.6 to 1.8 times too high for five of nine films with much La or Zr, and only 0.4 to 0.6 of the four highest measured constants, those of Nb₂O₅, SrTa₂O₆, LaLuO₃ and a bismuth borate.", "electronic_dielectric_constant": 3.63, "static_dielectric_constant": 18.5, "mean_born_charges_e": {"Ga": 2.89, "O": -1.93, "Si": 3.22, "Sn": 3.92, "Zn": 2.18}}, "run_times": ["r²SCAN+rVV10 relaxation, perturbation theory with a field and Allen–Feldman sums in our DFT code (99 atoms): 697 s on 16 vCPUs (AMD EPYC)."]}